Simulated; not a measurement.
{"formula": "FrRb2Au3", "space_group": "P4/mmm", "property": "relaxed structure and formation energy", "method": {"name": "r²SCAN", "program": "our DFT code", "known_error": "On alloys and other crystals with few anions or none in our tests, it missed measured formation enthalpies by 0.05 eV per atom and volumes by 1.5% on average."}, "notes": ["A learned potential took the relaxation's first steps, and DFT finished it. No distortion of lower symmetry was looked for, except any that an order of spins or orbitals brings, so the crystal may be unstable against one.", "The values with spin–orbit coupling rest on a further run, with no atom moved. All the others leave it out. In our tests on six compounds, our DFT code and VASP differed by 0.01 eV per atom on average in the coupling's effect on the formation energy.", "The hull is built from a list of measured and predicted phases of these elements, in the same method. Most of those were relaxed by a learned potential and then loosely by DFT, which in a few left the potential's cell as it was.", "A label such as Au1 counts that element's sites, in the structure's order.", "Our list of phases has no other structure of this formula, so none was compared.", "Nearly all the compounds of Fr from which the hull is built are copies of like elements' compounds, so a missing competing phase is likelier than usual.", "Francium has no stable isotope, so this crystal is radioactive.", "In an intermetallic compound, boride, carbide or silicide of a transition metal, the gap in r²SCAN can be too wide as well as too narrow."], "values": {"formation_energy_eV_per_atom": -0.301, "energy_above_hull_meV_per_atom": 21, "band_gap_eV": 0.76, "gap_is_direct": false, "least_direct_gap_eV": 1.76, "density_g_per_cm3": 7.48, "volume_Å3_per_atom": 36.44, "magnetic_order": "none", "formation_energy_with_spin_orbit_eV_per_atom": -0.244, "band_gap_with_spin_orbit_eV": 0.73, "least_direct_gap_with_spin_orbit_eV": 1.48, "dimensions_of_bonding": 3, "is_polar": false, "nearest_neighbours_Å": {"Rb–Au": 3.55, "Fr–Au": 3.74}, "neighbours": {"Fr": "8 Au at 3.74 Å, 4 Fr at 4.19 Å and 2 Rb at 4.24 Å", "Rb": "8 Au (4 at 3.55 and 4 at 3.57 Å), 5 Rb (1 at 4.00 and 4 at 4.19 Å) and 1 Fr at 4.24 Å", "Au1": "8 Rb at 3.57 Å", "Au2": "4 Rb at 3.55 Å and 4 Fr at 3.74 Å"}, "shortest_distances_of_other_pairs_Å": {"Au–Au": 3.95}, "lowest_mixture_of_other_formulas": [{"formula": "RbAu", "space_group": "Cmcm", "share_of_atoms": 0.667, "formation_energy_eV_per_atom": -0.326, "structure_is_from": "Alexandria"}, {"formula": "FrAu", "space_group": "Cmcm", "share_of_atoms": 0.333, "formation_energy_eV_per_atom": -0.313, "structure_is_by_analogy": true}], "energy_above_that_mixture_meV_per_atom": 21}, "structure": {"cell": {"a": 4.187, "c": 12.474}, "sites": [["Fr", "1a", 0, 0, 0], ["Rb", "2g", 0, 0, 0.3396], ["Au", "1d", 0.5, 0.5, 0.5], ["Au", "2h", 0.5, 0.5, 0.183]], "relaxed_in": "r²SCAN", "before_relaxation": {"source": "a guess, made by putting other elements into another crystal's structure, with its cell estimated from like compounds, by learned potentials and a fit to DFT's volumes", "space_group": "P4/mmm", "cell": {"a": 4.155, "c": 12.429}, "sites": [["Fr", "1a", 0, 0, 0], ["Rb", "2g", 0, 0, 0.3387], ["Au", "1d", 0.5, 0.5, 0.5], ["Au", "2h", 0.5, 0.5, 0.1797]]}}, "notes_on_the_results": {"notes": ["The formation energy is relative to bcc Fr (a calculated form, as the solid has never been made), bcc Rb and fcc Au.", "The RbAu in the mixture lies 24 meV per atom below a measured form, which is in space group Pm-3m (COD 1517938).", "The relaxed crystal is itself among the listed phases, one built by analogy with a form of CsRb₂Au₃.", "No moments survive from a start with parallel spins.", "The band gap is indirect, from A to X. The least direct gap lies at X."]}, "run_times": {"relaxation_and_ground_state": ["The learned potential PET-MAD, first guess at the structure, which DFT may not use (6 atoms): 19 s on 4 vCPUs (AMD EPYC).", "Our DFT code, r²SCAN single point, 2 runs (6 atoms): 6 s (32 k-points) and 34 s (50 k-points, spin-polarised) on 4 vCPUs (Intel Xeon).", "Our DFT code, r²SCAN relaxation, 2 runs (6 atoms): 62 s (243 k-points, 4 steps) and 68 s (50 k-points, 9 steps) on 4 vCPUs (Intel Xeon).", "Our DFT code, r²SCAN single point with band energies, 2 runs (6 atoms, 50 k-points): 9 s (bands at 10 k-points) and 24 s (bands at 42 k-points) on 4 vCPUs (Intel Xeon).", "Our DFT code, r²SCAN+SOC single point with band energies (6 atoms, 32 k-points, bands at 9 k-points): 47 s on 4 vCPUs (Intel Xeon).", "Together these used 18 vCPU-minutes."]}}